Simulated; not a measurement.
{"formula": "TlUO3Cl", "space_group": "P2_1/m", "property": "band gap", "method": {"name": "HSE06, without phonons or spin–orbit coupling, but for the values that name the coupling", "program": "dft", "known_error": ""}, "notes": ["The change that spin–orbit coupling makes to the gap is from HSE06 made self-consistent with it.", "In our tests on five halides of Tl or Pb, HSE06's gap with the coupling was 0.4 to 1.0 eV narrower than the measured one.", "Coordinates of k are in the reciprocal axes of the conventional cell."], "values": {"band_gap_eV": 3.46, "gap_type": "direct", "valence_top_at": "zone-boundary point k = (0.5, 0, −0.5)", "conduction_bottom_at": "zone-boundary point k = (0.5, 0, −0.5)", "least_direct_gap_eV": 3.46, "band_gap_with_spin_orbit_eV": 3.04, "gap_type_with_spin_orbit": "indirect, but nearly direct", "least_direct_gap_with_spin_orbit_eV": 3.06}, "structure": {"cell": {"a": 7.295, "b": 4.083, "c": 8.34, "beta": 104.4}, "sites": [["Tl", "2e", 0.1439, 0.25, 0.2434], ["U", "2e", 0.3765, 0.25, 0.8196], ["O", "2e", 0.1547, 0.25, 0.8859], ["O", "2e", 0.5531, 0.25, 0.0867], ["O", "2e", 0.588, 0.25, 0.7411], ["Cl", "2e", 0.7911, 0.25, 0.4274]], "relaxed_in": "r²SCAN+rVV10", "starting_structure": "a calculated one, made by putting other elements into a structure from the Materials Project or the Crystallography Open Database and relaxing it with the learned potential PET-OMat"}, "ground_state": {"method": "r²SCAN+rVV10", "program": "dft", "energy_above_hull_meV_per_atom": 14, "band_gap_eV": 1.92, "band_gap_with_spin_orbit_eV": 1.55, "magnetic_order": "none"}, "notes_on_the_results": {"notes": ["The conduction bands are as low at Γ, to within 0.01 eV.", "A uranyl group also absorbs light from about 2.5 eV (Skrodzki et al., 2018, Sci. Rep. 8, 11629), by an excitation within the group, which a band gap leaves out."]}, "run_times": {"this_property": ["HSE06 single point with band energies, 2 runs (12 atoms): 53 s (18 k-points, bands at 2 k-points) and 1.9 min (50 k-points, bands at 6 k-points) on 16 vCPUs (AMD EPYC).", "HSE06+SOC single point with band energies (12 atoms, 18 k-points, bands at 2 k-points): 5.9 min on 16 vCPUs (Intel Xeon).", "Together these used 2.3 vCPU-hours."]}}